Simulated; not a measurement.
{"formula": "K6BrF5", "space_group": "C2/m", "property": "orbital make-up of the electronic states", "method": {"name": "r²SCAN, with Löwdin's projections of the states", "program": "our DFT code", "known_error": "In our tests on 61 crystals, our DFT code and VASP agreed within 0.05 eV on a centre and 1 point on a share nine times in ten, but another choice of orbitals often changes a share by 10 to 60% of itself, and typically moves a centre by 0.1 eV, or by 0.3 for an early metal's d and 0.7 for a metal's p."}, "notes": ["Our DFT code projects the states on free atoms' orbitals, made orthogonal by Löwdin's method, and our own script averages over energy, so counts and shares are approximate.", "A shell's centre is the mean energy of the middle 80% of its filled states, over all its element's atoms, and its marks are the means around their 10% and 90% points. Its count includes its share of the bonds, so a formally empty shell has one too.", "What a shell has below the lowest energy that is counted, as in the 2s bands of N, O and F, is left out, so its count can be short.", "Energies are from the valence-band top, and states are counted down to −12 eV, or −17 for K 3p. A shell may have gaps between its marks, so its centre is a mean and needn't be a level. Weight in a distant band can pull a mark far out, and the centre too.", "The shares of the highest filled and the lowest empty state are means over any states that are degenerate with them. Those within 0.3 eV can differ, since a flatter band nearby can outweigh that state.", "These states are calculated without spin–orbit coupling, which would split Br 4p.", "The remaining notes are on the crystal's structure and ground state.", "The gap of a halide in r²SCAN is typically 25 to 35% too narrow, by our tests."], "caution": "Some of these results are doubtful; see the notes after them.", "structure": {"cell": {"a": 6.871, "b": 11.816, "c": 6.814, "beta": 110.07}, "sites": [["K", "4i", 0.2701, 0, 0.7207], ["K", "8j", 0.2208, 0.3137, 0.7427], ["Br", "2a", 0, 0, 0], ["F", "2d", 0, 0.5, 0.5], ["F", "4g", 0, 0.3312, 0], ["F", "4h", 0, 0.1623, 0.5]], "relaxed_in": "r²SCAN", "starting_structure": "a calculated one from the Alexandria database"}, "values": {"filled_shells": {"K 3p": {"electrons_per_atom": 6.0, "centre_eV": -10.77, "lower_mark_eV": -11.0, "upper_mark_eV": -10.5}, "Br 4p": {"electrons_per_atom": 5.8, "centre_eV": -0.15, "lower_mark_eV": -0.7, "upper_mark_eV": -0.1}, "F 2p": {"electrons_per_atom": 5.8, "centre_eV": -1.06, "lower_mark_eV": -1.3, "upper_mark_eV": -0.9}}, "shares_within_0.3_eV_of_the_valence_band_top_percent": {"Br 4p": 86, "F 2p": 11, "the rest": 3}, "shares_within_0.3_eV_of_the_conduction_band_bottom_percent": {"F 2p": 1, "Br 4p": 1, "the rest": 99}, "shares_of_the_highest_filled_state_percent": {"Br 4p": 82, "F 2p": 16, "the rest": 2}, "shares_of_the_lowest_empty_state_percent": {"the rest": 100}}, "ground_state": {"method": "r²SCAN", "program": "our DFT code", "energy_above_hull_meV_per_atom": 63, "magnetic_order": "none"}, "notes_on_the_results": {"notes": ["The highest energy at which K 3p holds most of the states is −10.35 eV, and the next band begins 8.85 eV above that.", "The rest of the states lies in shells that aren't named, such as most elements' outer s, or in no orbital, as between the atoms. At the conduction-band bottom it is so large that the named shells are a poor description. Most metals' empty p shells aren't projected on, so their neighbours' counts and shares take in part of that weight."]}, "run_times": {"this_property": ["Our DFT code, r²SCAN single point with density of states (12 atoms, 100 k-points, 900-point k-mesh for the density of states): 38 s on 16 vCPUs (Intel Xeon)."]}}